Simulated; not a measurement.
{"formula": "ScMg5Ag4", "space_group": "P4/mmm", "property": "relaxed structure and formation energy", "method": {"name": "r²SCAN", "program": "dft", "known_error": "On alloys and other crystals with few anions or none in our tests, it missed measured formation enthalpies by 0.05 eV per atom and volumes by 1.5% on average. Its competing phases and elements may have used any of our builds. Put on one zero, their energies agreed within 0.13 meV per atom in nine of ten, but about one magnetic run in fifty ended in another state."}, "notes": ["A learned potential took the relaxation's first steps, and DFT finished it. No distortion of lower symmetry was looked for, except any that an order of spins or orbitals brings, so the crystal may be unstable against one.", "The hull is built from a list of measured and predicted phases of these elements, in the same method. Most of those were relaxed by a learned potential and then loosely by DFT, which in a few left the potential's cell as it was.", "In our tests the cohesive energies of 22 transition metals missed by 0.4 eV per atom on average, and a compound carries its elements' errors in proportion.", "The states at the Fermi level are averaged over about 0.1 eV.", "A label such as Mg1 counts that element's sites, in the structure's order.", "The formation energy is relative to hcp Sc (ferromagnetic in r²SCAN, unlike the real metal; the moments lower that metal by about 40 meV per Sc atom), hcp Mg and fcc Ag.", "Our list of phases has no other structure of this formula, so none was compared."], "caution": "Some of these results are doubtful; see the notes after them.", "structure": {"cell": {"a": 3.271, "c": 17.896}, "sites": [["Sc", "1a", 0, 0, 0], ["Mg", "1d", 0.5, 0.5, 0.5], ["Mg", "2h", 0.5, 0.5, 0.1256], ["Mg", "2h", 0.5, 0.5, 0.3126], ["Ag", "2g", 0, 0, 0.2189], ["Ag", "2g", 0, 0, 0.4064]], "relaxed_in": "r²SCAN", "before_relaxation": {"source": "a calculated one from the Alexandria database", "space_group": "P4/mmm", "cell": {"a": 3.316, "c": 17.804}, "sites": [["Sc", "1a", 0, 0, 0], ["Mg", "1d", 0.5, 0.5, 0.5], ["Mg", "2h", 0.5, 0.5, 0.1231], ["Mg", "2h", 0.5, 0.5, 0.3118], ["Ag", "2g", 0, 0, 0.2167], ["Ag", "2g", 0, 0, 0.4059]]}}, "values": {"formation_energy_eV_per_atom": -0.167, "energy_above_hull_meV_per_atom": 35, "cohesive_energy_eV_per_atom": 2.57, "band_gap_eV": 0.0, "states_at_fermi_level_per_eV_per_atom": 0.46, "unenhanced_sommerfeld_coefficient_mJ_per_K2_per_mol_of_atoms": 1.08, "density_g_per_cm3": 5.19, "volume_Å3_per_atom": 19.15, "magnetic_order": "ferromagnetic", "kind_of_order_is_decided_in_this_method": true, "net_moment_μB_per_formula_unit": 0.54, "dimensions_of_bonding": 3, "is_polar": false, "nearest_neighbours_Å": {"Mg–Ag": 2.85, "Sc–Mg": 3.23}, "neighbours": {"Sc": "8 Mg at 3.23 Å and 4 Sc at 3.27 Å [cuboctahedron]", "Mg1": "8 Ag at 2.86 Å and 6 Mg (4 at 3.27 and 2 at 3.35 Å)", "Mg2": "4 Ag at 2.85 Å, 4 Sc at 3.23 Å and 5 Mg (4 at 3.27 and 1 at 3.35 Å)", "Mg3": "8 Ag at 2.86 Å and 6 Mg (4 at 3.27 and 2 at 3.35 Å)", "Ag1": "8 Mg (4 at 2.85 and 4 at 2.86 Å) and 5 Ag (4 at 3.27 and 1 at 3.36 Å)", "Ag2": "8 Mg at 2.86 Å and 6 Ag (4 at 3.27, 1 at 3.35 and 1 at 3.36 Å)"}, "shortest_distances_of_other_pairs_Å": {"Sc–Ag": 3.92}, "lowest_mixture_of_other_formulas": [{"formula": "Mg2Ag", "space_group": "Fd-3m", "share_of_atoms": 0.6, "formation_energy_eV_per_atom": -0.16, "structure_is_from": "Alexandria"}, {"formula": "ScMgAg2", "space_group": "Fm-3m", "share_of_atoms": 0.4, "formation_energy_eV_per_atom": -0.263, "structure_is_from": "the Materials Project"}], "energy_above_that_mixture_meV_per_atom": 35}, "notes_on_the_results": {"notes": ["DFT often gives a metal weak moments that the real one lacks, so this one's may not be real."]}, "run_times": {"relaxation_and_ground_state": ["The learned potential PET-MAD, first guess at the structure, which DFT may not use (10 atoms): 12 s on 4 vCPUs (AMD EPYC).", "r²SCAN single point, 10 runs: from 10 s (10 atoms, 162 k-points, light settings) to 29 s (10 atoms, 256 k-points, spin-polarised, light settings) on 4 vCPUs (AMD EPYC), summing to 3.0 min.", "r²SCAN single point, 4 runs (spin-polarised): from 12 s (10 atoms, 484 k-points) to 18 s (20 atoms, 100 k-points, light settings) on 16 vCPUs (AMD EPYC), summing to 60 s.", "r²SCAN relaxation, 2 runs (10 atoms, 256 k-points, spin-polarised): 20 s (6 steps) and 28 s (7 steps) on 16 vCPUs (AMD EPYC).", "r²SCAN single point, 2 runs (20 atoms, 98 k-points, spin-polarised, light settings): 22 s to 2.6 min each on 16 vCPUs (AMD EPYC).", "r²SCAN single point with band energies (10 atoms, 484 k-points, bands at 141 k-points, spin-polarised): 23 s on 16 vCPUs (AMD EPYC).", "Together these used 95 vCPU-minutes."]}}